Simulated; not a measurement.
{"title": "H* + H* → H₂(g), at two bonded surface atoms (Ga–H and As–H) on GaAs(110), strained by +3.0% in its plane", "sort": "recombinative desorption", "process": "epitaxy on GaAs from the vapour, or its doping, pretreatment or contamination", "equation": "H* + H* → H₂(g)", "surface": "GaAs(110), strained by +3.0% in its plane: unreconstructed, and the face of cleavage rather than the usual one of growth. It is clean but for the reacting site. The site is two bonded surface atoms (Ga and As), which each bear H. In the equation, * marks a group on the surface.", "series": [{"series": "recombinative desorption, as the strain changes (reaction: H* + H* → H₂(g); crystal: GaAs; face: (110); cover of the other sites: none; at two bonded surface atoms (Ga–H and As–H))", "what_changes": "the strain", "here": "strained by +3.0% in its plane"}, {"series": "recombinative desorption, as the reaction changes (crystal: GaAs; face: (110); cover of the other sites: none; site: two bonded surface atoms; strain: strained by +3.0% in its plane)", "what_changes": "the reaction", "here": "H* + H* → H₂(g), at two bonded surface atoms (Ga–H and As–H)"}], "method": {"slab": "The slab has 5 atomic layers, and was built, before its strain, at the bulk's r²SCAN+rVV10 lattice constants. Its lowest layer is held, as is the underside's ending of H. The top's reconstruction and cover were chosen, and weren't tested against others. For this record DFT relaxed all but the 24 held atoms of the slab's 74 (Ga₃₀As₃₀H₁₄), in a periodic cell of 12.34 by 11.63 Å at 90° (1.44 nm²) that is 25 Å high.", "dft": "Plane-wave PAW DFT in our DFT code, with a cutoff of 510 eV (around which the plane waves fade out), a 2×2 mesh of k-points shifted from Γ by 0.5 and 0.5 of a step, Gaussian smearing of 0.02 eV and a dipole correction. Each gas is one molecule in a box, at the same cutoff. Structures were converged on r²SCAN+rVV10's own forces, to 0.03 eV/Å unless a doubt says otherwise, by our optimiser, in which a learned potential only chooses the next point. Each energy is then a single point with a search for lower electronic states, magnetic ones included. The values in HSE06-D3(BJ), rev-vdW-DF2, RPBE and ωB97M-V are such single points on r²SCAN+rVV10's structures, and not those methods' own minima or saddles. RPBE has no dispersion term, so can put a state that dispersion binds, as it does a large adsorbed molecule, far too high.", "search": "Paths were searched with the potential PET-MAD (PET-MAD-S 1.6, learned from r²SCAN without spin), with D3(BJ) added. From 1 choice of reacting atoms it relaxed 95 poses with the bonds half made, tried to climb from 1 of them to saddles, and drove the bonds from 10 other starts, and found 11 paths, repeats included. One of the lowest paths was then tried in DFT. Each saddle has a negative curvature in DFT, and was followed down on both sides. A lower path, or another reaction altogether, may exist.", "zero_point_terms": "They are harmonic, from the vibrations of 8 atoms at and around the reacting bonds, with all the others held. Each is for r²SCAN+rVV10's own states, and needn't suit a method whose value is between others.", "warnings": "The optimiser's points go through the program's interface for dynamics, which can warn of a trajectory's energy whenever the search jumps to an unrelated structure. A real change of electronic state at a given structure shows against its single point, and is then listed as a doubt."}, "known_errors": ["This sort of step missed our check against measurements. Against 6 measured barriers to the desorption of H₂ from Si, Ge and diamond, and of HCl and HBr from Ge, with zero-point terms added and the lowest of our mechanisms for each, r²SCAN+rVV10 was off by 0.33 eV on average (15% of their mean size), and too high in 4. On the same structures the error was 0.34 eV (15%) in HSE06-D3(BJ), 0.43 eV (19%) in rev-vdW-DF2, 0.49 eV (21%) in RPBE. Of 8 differences over 0.3 eV between those cases, r²SCAN+rVV10 had the right sign in 8, and was off by 0.63 eV (39%) on average. Most of the references rest on desorption peaks with an assumed prefactor, and are uncertain by about 15%. The largest misses, on diamond, are each for one mechanism. ", "In 94 random steps of this kind, a second search with two to four times the tries found a path more than 0.1 eV lower, or one with no barrier, in 6, where barriers averaged 1.0 eV. Six slower ones hadn't ended, and neither search can find a mechanism that wasn't among its routes.", "On our structures, mostly of non-metals, VASP's single points repeated 133 of r²SCAN+rVV10's barriers to 0.008 eV on average (1% of their mean size), and 159 reaction energies to 0.012 eV (1%). A finer k-mesh moved such values by under 0.01 eV on average (under 1%), and by 0.17 eV at most.", "Energies are electronic ones, extrapolated to no smearing, with no zero-point, thermal or entropy terms and no spin–orbit coupling. They hold for this slab and coverage, and the slab's size wasn't varied for this case."], "doubts": ["Some of these results are doubtful; see the notes after them."], "reacting_bonds": {"site_and_mechanism": "the two groups join and leave", "bonds_to_form": ["H73–H74"], "bonds_to_break": ["Ga5–H73", "As2–H74"]}, "outcome": "One saddle was found on the path.", "values": [{"quantity": "barrier", "definition": "The energy of the saddle less that of the surface before the step. The path itself starts 0.47 eV above the latter, and no barrier between those two was calculated.", "eV": {"r²SCAN+rVV10": 1.4, "HSE06-D3(BJ)": 1.47, "rev-vdW-DF2": 1.31, "RPBE": 1.31, "ωB97M-V": 1.67}, "agreement": "The slab's 4 methods with dispersion span 0.36 eV, or 26% of r²SCAN+rVV10's value.", "zero_point_term_to_add_eV": {"r²SCAN+rVV10": -0.08}}, {"quantity": "reverse barrier", "definition": "The energy of the saddle less that of the path's end.", "eV": {"r²SCAN+rVV10": 1.27, "HSE06-D3(BJ)": 1.33, "rev-vdW-DF2": 1.33, "RPBE": 1.38, "ωB97M-V": 1.51}, "agreement": "The slab's 4 methods with dispersion span 0.24 eV, or 19% of r²SCAN+rVV10's value.", "zero_point_term_to_add_eV": {"r²SCAN+rVV10": -0.02}}, {"quantity": "reaction energy", "definition": "The energy of the products apart less that of the surface before the step. It's negative where the step releases energy. The surface after is the lowest of 2 relaxed forms.", "eV": {"r²SCAN+rVV10": 0.21, "HSE06-D3(BJ)": 0.25, "rev-vdW-DF2": 0.03, "RPBE": -0.12, "ωB97M-V": 0.28}, "agreement": "The slab's 4 methods with dispersion agree on the sign, and span 0.25 eV, or 119% of r²SCAN+rVV10's value. RPBE, without dispersion, has the opposite sign to r²SCAN+rVV10.", "zero_point_term_to_add_eV": {"r²SCAN+rVV10": -0.12}}, {"quantity": "reaction energy before anything leaves", "definition": "The energy of the path's end less that of the surface before the step.", "eV": {"r²SCAN+rVV10": 0.13, "HSE06-D3(BJ)": 0.14, "rev-vdW-DF2": -0.02, "RPBE": -0.07, "ωB97M-V": 0.17}, "agreement": "The slab's 4 methods with dispersion lie on both sides of zero, and span 0.19 eV, or 146% of r²SCAN+rVV10's value. RPBE, without dispersion, has the opposite sign to r²SCAN+rVV10.", "zero_point_term_to_add_eV": {"r²SCAN+rVV10": -0.06}}, {"quantity": "desorption energy of what leaves", "definition": "The energy of the products apart less that of the path's end. It includes the surface's relaxation afterwards, and no barrier to it was searched for.", "eV": {"r²SCAN+rVV10": 0.08, "HSE06-D3(BJ)": 0.11, "rev-vdW-DF2": 0.06, "RPBE": -0.05, "ωB97M-V": 0.11}, "agreement": "The slab's 4 methods with dispersion agree on the sign, and span 0.05 eV. RPBE, without dispersion, has the opposite sign to r²SCAN+rVV10.", "zero_point_term_to_add_eV": {"r²SCAN+rVV10": -0.06}}], "rate_constants": {"about": "log₁₀ of rates in s⁻¹ over one saddle at one site, by harmonic transition-state theory. Each takes its method's energies, and r²SCAN+rVV10's quantum vibrations of the atoms that the zero-point terms cover, with those under 50 cm⁻¹ raised to that. The spread is that of the methods with dispersion. It isn't the whole error, since tunnelling, other paths, anharmonic motion and the other atoms' entropy are left out. None is given where a barrier is too low for the theory, or from a molecule that the method binds by under 3kT. They haven't been checked against measurements, and aren't rates of growth or etching.", "tables": [{"of": "From the surface before the step over the saddle.", "rates": [{"celsius": 400, "log10_per_second": {"r²SCAN+rVV10": 3.1, "HSE06-D3(BJ)": 2.6, "rev-vdW-DF2": 3.8, "RPBE": 3.8, "ωB97M-V": 1.1}, "spread_in_decades": 2.7}, {"celsius": 550, "log10_per_second": {"r²SCAN+rVV10": 4.9, "HSE06-D3(BJ)": 4.5, "rev-vdW-DF2": 5.5, "RPBE": 5.5, "ωB97M-V": 3.3}, "spread_in_decades": 2.2}, {"celsius": 700, "log10_per_second": {"r²SCAN+rVV10": 6.2, "HSE06-D3(BJ)": 5.8, "rev-vdW-DF2": 6.7, "RPBE": 6.7, "ωB97M-V": 4.8}, "spread_in_decades": 1.9}]}]}, "states": {"about": "All of these are r²SCAN+rVV10's, unless a key names another method. An atom's number is its place in the cell, and a bonded neighbour is any atom within about 1.3 times the sum of the covalent radii, which at a saddle can be a mere contact. Energies count from the surface before the step, with any arriving gas far away. An imaginary wavenumber is from DFT's curvature along a direction that the optimiser's model gave, so its size is a lower limit. Stiff vibrations are the harmonic ones above 1300 cm⁻¹, of the atoms around the reacting bonds alone. A slab's gap and edges are those of the whole thin slab at its k-points, surface states and underside included, so they aren't the material's own. Those points omit Γ, so they can overstate even the slab's gap, and serve only to compare states. Where a molecule has no bound empty level, its LUMO is a state of its box. The dipole is the whole cell's, and is positive where its positive end is on top.", "in_order": [{"state": "the surface before the step", "is": "a minimum", "energy_eV": 0.0, "lengths_Å": {"H73–H74": 3.76, "Ga5–H73": 1.55, "As2–H74": 1.51}, "stiff_vibrations_per_cm": [1937, 2187], "bonded_neighbours_Å": {"As2": "H74 1.51, Ga14 2.47, Ga4 2.48, Ga5 2.60", "Ga5": "H73 1.55, As17 2.47, As3 2.48, As2 2.60", "H73": "Ga5 1.55", "H74": "As2 1.51"}, "bader_charges_e": {"As2": -0.29, "Ga5": 0.86, "H73": -0.35, "H74": -0.21}, "gap_eV": {"r²SCAN+rVV10": 1.81, "HSE06-D3(BJ)": 2.2}, "band_edges_from_the_vacuum_eV": {"r²SCAN+rVV10": {"highest_filled": -5.52, "lowest_empty": -3.71}, "HSE06-D3(BJ)": {"highest_filled": -5.7, "lowest_empty": -3.5}}, "dipole_e_Å": -0.13}, {"state": "the path's start", "is": "a minimum", "energy_eV": 0.47, "lengths_Å": {"H73–H74": 2.76, "Ga5–H73": 1.55, "As2–H74": 1.55}, "other_bonds_since_the_reactants": "As2–Ga5 parted"}, {"state": "the saddle", "is": "a saddle", "energy_eV": 1.4, "lengths_Å": {"H73–H74": 1.14, "Ga5–H73": 1.68, "As2–H74": 1.83}, "angles_deg": {"Ga5–H73–H74": 76, "As2–H74–H73": 170}, "imaginary_wavenumber_per_cm": 1086, "stiff_vibrations_per_cm": [1311, 1610], "bonded_neighbours_Å": {"As2": "H74 1.83, Ga4 2.44, Ga14 2.47, Ga5 2.92", "Ga5": "H73 1.68, H74 1.78, As17 2.40, As3 2.42, As2 2.92", "H73": "Ga5 1.68", "H74": "Ga5 1.78, As2 1.83"}, "bader_charges_e": {"As2": -0.56, "Ga5": 0.79, "H73": -0.29, "H74": 0.01}, "gap_eV": {"r²SCAN+rVV10": 1.84, "HSE06-D3(BJ)": 2.22}, "dipole_e_Å": -0.15}, {"state": "the path's end", "is": "a minimum", "energy_eV": 0.13, "lengths_Å": {"H73–H74": 0.75, "Ga5–H73": 2.83, "As2–H74": 3.6}, "stiff_vibrations_per_cm": [4333], "bonded_neighbours_Å": {"As2": "Ga4 2.45, Ga5 2.46, Ga14 2.47", "Ga5": "As17 2.43, As3 2.46, As2 2.46", "H73": "H74 0.75", "H74": "H73 0.75"}, "bader_charges_e": {"As2": -0.63, "Ga5": 0.69, "H73": 0.01, "H74": -0.01}, "gap_eV": {"r²SCAN+rVV10": 1.77, "HSE06-D3(BJ)": 2.15}, "dipole_e_Å": -0.11}, {"state": "the surface after the step", "is": "a minimum", "bonded_neighbours_Å": {"As2": "Ga5 2.45, Ga4 2.45, Ga14 2.47", "Ga5": "As17 2.43, As2 2.45, As3 2.45"}, "bader_charges_e": {"As2": -0.62, "Ga5": 0.67}, "gap_eV": {"r²SCAN+rVV10": 1.76, "HSE06-D3(BJ)": 2.14}, "band_edges_from_the_vacuum_eV": {"r²SCAN+rVV10": {"highest_filled": -5.54, "lowest_empty": -3.78}, "HSE06-D3(BJ)": {"highest_filled": -5.71, "lowest_empty": -3.57}}, "dipole_e_Å": -0.15}, {"state": "the leaving gas", "is": "a molecule of H₂", "lengths_Å": {"H73–H74": 0.74}, "stiff_vibrations_per_cm": [4431], "bonded_neighbours_Å": {"H73": "H74 0.74", "H74": "H73 0.74"}, "bader_charges_e": {"H73": 0.0, "H74": 0.0}, "homo_lumo_gap_eV": {"r²SCAN+rVV10": 10.91, "HSE06-D3(BJ)": 11.49}}]}, "structures": {"about": "Positions in Å of the reacting groups and the atoms that hold them, with the vacuum along +z. The slab is periodic in its plane, so two bonded atoms may be printed a cell apart. The minima and saddles are r²SCAN+rVV10's.", "the path's start": "As2 3.97 1.26 15.26; As3 8.27 1.25 15.34; Ga4 1.91 2.41 14.64; Ga5 6.65 3.04 15.16; Ga14 4.06 -0.09 13.18; As17 6.22 4.33 13.13; H73 6.17 3.71 16.47; H74 4.79 2.35 14.50", "the saddle": "As2 4.01 1.19 15.35; As3 8.27 1.20 15.34; Ga4 2.00 2.40 14.68; Ga5 6.45 2.71 14.85; Ga14 4.14 -0.02 13.21; As17 6.16 4.33 13.10; H73 5.81 3.35 16.25; H74 5.02 2.60 15.91", "the path's end": "As2 4.11 1.25 15.31; As3 8.23 1.25 15.30; Ga4 2.06 2.42 14.66; Ga5 6.17 2.43 14.67; Ga14 4.11 -0.06 13.21; As17 6.17 4.33 13.15; H73 6.48 4.29 16.78; H74 5.89 3.89 17.00"}, "notes_on_the_results": {"doubts": ["The path's start lies 0.47 eV above the surface before the step. No path up to it was converged, so a higher saddle may lie there."]}, "run_times": ["relaxations with the learned potential PET-MAD and D3(BJ) (74 atoms): 19 s on 8 vCPUs (Intel Xeon).", "search for the step's paths with the learned potential PET-MAD and D3(BJ) (74 atoms): 335 s on 16 vCPUs (AMD EPYC).", "r²SCAN+rVV10 relaxation in our DFT code, with the learned potential PET-MAD choosing the steps, 3 runs (72 to 74 atoms): 83 to 106 s each on 16 vCPUs (AMD EPYC, Intel Xeon).", "r²SCAN+rVV10 single point in our DFT code, with a search for lower electronic states, 7 runs (72 to 74 atoms): 182 to 387 s each on 16 vCPUs (AMD EPYC 9755, Intel Xeon, Intel Xeon 6975P-C).", "r²SCAN+rVV10 search for saddles and their ends in our DFT code, with the learned potential PET-MAD choosing the steps (74 atoms): 584 s on 16 vCPUs (AMD EPYC).", "r²SCAN+rVV10 relaxation of a molecule in our DFT code, with the learned potential PET-MAD choosing the steps (2 atoms): 55 s on 8 vCPUs (Intel Xeon).", "r²SCAN+rVV10 single point of a molecule in our DFT code, with a search for lower electronic states (2 atoms): 64 s on 8 vCPUs (Intel Xeon).", "rev-vdW-DF2 single point of a molecule in our DFT code, with a search for lower electronic states (2 atoms): 12 s on 8 vCPUs (AMD EPYC).", "RPBE single point of a molecule in our DFT code, with a search for lower electronic states (2 atoms): 7 s on 8 vCPUs (AMD EPYC).", "HSE06-D3(BJ) single point of a molecule in our DFT code, with a search for lower electronic states (2 atoms): 11 s on 8 vCPUs (AMD EPYC).", "ωB97M-V single point of a molecule in our DFT code, with a search for lower electronic states (2 atoms): 39 s on 8 vCPUs (Intel Xeon).", "rev-vdW-DF2 single point in our DFT code, with a search for lower electronic states (74 atoms): 235 s on 16 vCPUs (Intel Xeon).", "RPBE single point in our DFT code, with a search for lower electronic states (74 atoms): 79 s on 16 vCPUs (Intel Xeon).", "HSE06-D3(BJ) single point in our DFT code, with a search for lower electronic states (74 atoms): 815 s on 16 vCPUs (Intel Xeon).", "ωB97M-V single point in our DFT code, with a search for lower electronic states (74 atoms): 4,299 s on 16 vCPUs (Intel Xeon).", "rev-vdW-DF2 single points on 3 structures in our DFT code, with a search for lower electronic states (74 atoms): 283 s on 16 vCPUs (Intel Xeon).", "RPBE single points on 3 structures in our DFT code, with a search for lower electronic states (74 atoms): 234 s on 16 vCPUs (AMD EPYC).", "HSE06-D3(BJ) single points on 3 structures in our DFT code, with a search for lower electronic states (74 atoms): 2,237 s on 16 vCPUs (AMD EPYC).", "ωB97M-V single points on 3 structures in our DFT code, with a search for lower electronic states (74 atoms): 172 s on one H100.", "r²SCAN+rVV10 force constants by finite differences in our DFT code, 4 runs (72 to 74 atoms): 971 to 2,937 s each on 16 vCPUs (Intel Xeon).", "r²SCAN+rVV10 force constants by finite differences in our DFT code (2 atoms): 33 s on 8 vCPUs (Intel Xeon)."]}